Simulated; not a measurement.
{"formula": "HfCu3", "space_group": "Pmmn", "property": "electric field gradients and quadrupole couplings", "method": {"name": "r²SCAN", "program": "dft", "known_error": "In our tests on 74 crystals, 83 quadrupole couplings of various elements lay typically 10% from the measured ones, and within 25% four times in five, though small ones can be far off."}, "notes": ["The gradients are for atoms at rest. Vzz is the tensor's principal value of largest size. A coupling is the size of eQVzz/h, for the isotope's tabulated quadrupole moment Q (Stone, IAEA, INDC(NDS)-0833, 2021). A site's number counts its element's sites in the structure's order.", "Spin–orbit coupling is left out, which can move the gradients at and beside Hf. In our tests it moved some heavy elements' by next to nothing, and Bi's in Bi₂Se₃ by over half."], "caution": "Some of these results are doubtful; see the notes after them.", "structure": {"origin_choice": 2, "cell": {"a": 4.399, "b": 5.58, "c": 4.521}, "sites": [["Hf", "2a", 0.25, 0.25, 0.1539], ["Cu", "2b", 0.25, 0.75, 0.1928], ["Cu", "4e", 0.25, 0.5078, 0.6594]], "relaxed_in": "r²SCAN", "starting_structure": "a calculated one from the Alexandria database"}, "values": {"sites": {"Hf": {"Vzz_1e21_V_per_m2": 11.6, "asymmetry": 0.73, "isotope": "177Hf", "quadrupole_coupling_size_MHz": 949, "highest_NQR_line_MHz": 192}, "Cu1": {"Vzz_1e21_V_per_m2": -1.67, "asymmetry": 1.0, "isotope": "63Cu", "quadrupole_coupling_size_MHz": 8.91, "highest_NQR_line_MHz": 5.14}, "Cu2": {"Vzz_1e21_V_per_m2": -1.45, "asymmetry": 0.72, "Vzz_axis": "along a", "isotope": "63Cu", "quadrupole_coupling_size_MHz": 7.72, "highest_NQR_line_MHz": 4.18}}}, "ground_state": {"method": "r²SCAN", "program": "dft", "energy_above_hull_meV_per_atom": 35, "magnetic_order": "none"}, "notes_on_the_results": {"notes": ["By Löwdin's projections, Cu1's d orbitals hold 9.68 electrons, and dxy + dx²−y² − (dxz + dyz)/2 − dz² is 0.00, with z along the axis of Vzz; Cu2's d orbitals hold 9.68 electrons, and dxy + dx²−y² − (dxz + dyz)/2 − dz² is 0.00, with z along the axis of Vzz. These counts move charge from anions to cations, so they compare only between sites with like neighbours, and to about 0.03 electron. A positive imbalance makes Vzz more positive, but uneven p orbitals, which aren't counted, often outweigh it.", "At Hf, a coarser mesh of k-points may change the gradient by up to a quarter, or by 0.04 × 10²¹ V/m² where it is small.", "Where the asymmetry is near 1, Vzz's sign and axis say little.", "The remaining notes are on the crystal's structure and ground state.", "Learned potentials relaxed some other structures of this formula and put them higher, and DFT didn't calculate them, so one may still be lower."]}, "run_times": {"this_property": ["r²SCAN single point with electric field gradients, 2 runs (8 atoms): 13 s (1,600 k-points) and 36 s (3,600 k-points) on 16 vCPUs (AMD EPYC).", "r²SCAN single point (8 atoms, 768 k-points): 49 s on 4 vCPUs (AMD EPYC).", "Together these used 16 vCPU-minutes."]}}